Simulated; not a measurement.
{"formula": "Ca5Al6O14", "space_group": "Cmc2_1", "property": "infrared spectrum", "method": {"name": "r²SCAN, from the harmonic vibrations at Γ and the Born charges", "program": "dft", "known_error": "In our tests of r²SCAN on 200 measured infrared and Raman lines of 41 crystals, half of the frequencies were within 1.6% and nine in ten within 7%, soft ones worst, but no intensity was compared with a measurement."}, "notes": ["By symmetry, the optical modes are 34A2, seen in Raman spectra alone; and 40A1 + 33B1 + 40B2, seen in both Raman and infrared spectra.", "The lines are at their harmonic, transverse frequencies. Stability away from Γ wasn't calculated. Only some are described one by one, mostly the strongest. Intensities are areas, averaged over directions and for a mole of the formula as it's written. A relative one has the largest as 100, and is null where symmetry forbids the line. Brackets give the direction of the field that is absorbed. Only the main shares of the kinetic energy are given. A line with no motion named may still stretch bonds.", "The remaining notes are on the crystal's structure and ground state.", "The gap in r²SCAN is typically 20 to 30% too narrow, by our tests."], "values": {"infrared_active_lines": 113, "strongest_line_cm-1": 751, "its_intensity_km_per_mol": 2113, "total_intensity_km_per_mol": 15747, "highest_polar_longitudinal_frequency_cm-1": 945, "lines": [{"frequency_cm-1": 68, "symmetry": "A2", "relative_intensity": null, "raman_active": true, "kinetic_energy": "Ca 44%, O 31%, Al 25%"}, {"frequency_cm-1": 379, "symmetry": "B2 (∥ b)", "relative_intensity": 55, "raman_active": true, "kinetic_energy": "O 73%, Al 20%"}, {"frequency_cm-1": 403, "symmetry": "B1 (∥ a)", "relative_intensity": 33, "raman_active": true, "kinetic_energy": "O 71%, Al 24%"}, {"frequency_cm-1": 683, "symmetry": "A1 (∥ c)", "relative_intensity": 31, "raman_active": true, "kinetic_energy": "Al 54%, O 45%", "motion": "stretches Al–O"}, {"frequency_cm-1": 715, "symmetry": "B2 (∥ b)", "relative_intensity": 58, "raman_active": true, "kinetic_energy": "O 67%, Al 33%", "motion": "stretches Al–O"}, {"frequency_cm-1": 751, "symmetry": "A1 (∥ c)", "relative_intensity": 100, "raman_active": true, "kinetic_energy": "O 57%, Al 43%", "motion": "stretches Al–O"}, {"frequency_cm-1": 772, "symmetry": "B2 (∥ b)", "relative_intensity": 38, "raman_active": true, "kinetic_energy": "O 74%, Al 26%", "motion": "stretches Al–O"}, {"frequency_cm-1": 790, "symmetry": "B1 (∥ a)", "relative_intensity": 63, "raman_active": true, "kinetic_energy": "O 69%, Al 31%", "motion": "stretches Al–O"}, {"frequency_cm-1": 914, "symmetry": "B1 (∥ a)", "relative_intensity": 21, "raman_active": true, "kinetic_energy": "O 77%, Al 23%", "motion": "stretches Al–O"}, {"frequency_cm-1": 916, "symmetry": "A2", "relative_intensity": null, "raman_active": true, "kinetic_energy": "O 76%, Al 23%", "motion": "stretches Al–O"}], "all_absorbing_lines_cm-1": [81, 101, 113, 115, 116, 128, 128, 139, 143, 149, 149, 160, 163, 170, 179, 183, 186, 192, 194, 198, 209, 209, 218, 222, 224, 228, 231, 244, 248, 249, 249, 253, 259, 266, 267, 269, 274, 277, 283, 285, 295, 297, 304, 306, 307, 309, 311, 314, 316, 326, 336, 341, 343, 349, 349, 352, 363, 366, 368, 371, 379, 387, 403, 413, 419, 430, 435, 441, 446, 459, 474, 479, 506, 507, 511, 559, 563, 567, 587, 588, 592, 597, 603, 604, 611, 623, 623, 648, 683, 683, 692, 712, 715, 735, 748, 751, 761, 762, 772, 772, 776, 784, 786, 790, 796, 799, 827, 834, 834, 865, 875, 889, 914], "their_relative_intensities": [3, 0, 0, 6, 7, 0, 5, 0, 1, 0, 8, 2, 0, 3, 1, 0, 0, 3, 0, 1, 1, 2, 1, 3, 0, 1, 10, 10, 8, 2, 11, 0, 4, 2, 4, 2, 6, 2, 1, 1, 3, 0, 1, 2, 15, 6, 19, 2, 0, 0, 2, 3, 2, 0, 0, 2, 11, 8, 0, 0, 55, 3, 33, 12, 0, 9, 0, 6, 5, 2, 1, 1, 0, 1, 0, 3, 0, 1, 6, 1, 13, 8, 0, 5, 2, 0, 2, 0, 31, 1, 10, 0, 58, 18, 1, 100, 8, 0, 5, 38, 0, 0, 5, 63, 2, 15, 5, 1, 4, 2, 1, 0, 21]}, "structure": {"cell": {"a": 11.264, "b": 10.977, "c": 10.283}, "sites": [["Ca", "4a", 0, 0.0245, 0], ["Ca", "8b", 0.1416, 0.3182, 0.0423], ["Ca", "8b", 0.1586, 0.3936, 0.4917], ["Al", "4a", 0, 0.201, 0.3019], ["Al", "4a", 0, 0.4988, 0.7785], ["Al", "8b", 0.1435, 0.1459, 0.7325], ["Al", "8b", 0.2442, 0.0985, 0.2657], ["O", "4a", 0, 0.1272, 0.6737], ["O", "4a", 0, 0.1987, 0.1329], ["O", "4a", 0, 0.3544, 0.3528], ["O", "4a", 0, 0.4929, 0.1093], ["O", "8b", 0.1271, 0.4358, 0.8562], ["O", "8b", 0.1263, 0.1317, 0.3703], ["O", "8b", 0.1593, 0.1488, 0.9015], ["O", "8b", 0.2152, 0.2767, 0.6656], ["O", "8b", 0.2261, 0.0249, 0.6566]], "relaxed_in": "r²SCAN", "starting_structure": "a measured one from the Crystallography Open Database"}, "ground_state": {"method": "r²SCAN", "program": "dft", "energy_above_hull_meV_per_atom": 0, "magnetic_order": "none"}, "notes_on_the_results": {"notes": ["The Born charges, as means over directions and each element's atoms, are 2.34 for Ca, 2.52 for Al and −1.92 for O."]}, "run_times": {"this_property": ["r²SCAN DFPT Γ-point phonons, permittivity and Born charges with their ground state (50 atoms, 16 k-points, 64-point k-mesh for the field's response in a reduced basis): 28 min on 16 vCPUs (AMD EPYC)."]}}